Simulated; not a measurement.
{"fragment": "CH3O", "formula": "CH3O", "face": "Ti₅Si₃(0001)", "about": "Part of a network of reactions for the thermal atomic layer deposition of Ti5Si3 on itself. The slab was cut from the crystal at rev-vdW-DF2's lattice (a = 7.444, c = 5.105 Å), and is 7.7 Å thick, with its lowest 53% of atoms held and Si and Ti outermost. In rev-vdW-DF2 it had the lowest surface energy of 13 endings of 3 low-index faces that aren't polar, each in its smallest cell, at chemical potentials midway between those of the film's equilibria with its two neighbouring solids. It's a magnet in rev-vdW-DF2, with up to 0.3 μB on an atom, and the learned potentials that proposed its structures take no spin. In rev-vdW-DF2's tests of this slab with Cl, CO and an adatom, a finer k-mesh than the energies' moved an energy of adsorption by up to 0.005 eV (0.2%), and more held layers by 0.08 eV (3.8%), where the percentages are of those energies' mean size. The moments lie in the slab's held underside, and the calculated crystal has none. They vary by a few μB a cell with the method and the k-mesh, at little cost in energy. r²SCAN+rVV10 would make the clean slab a stronger magnet, and 10 meV an atom lower than without spin, but that state isn't used.", "method": "Plane-wave PAW DFT. rev-vdW-DF2 made the structures and vibrations, from starts that learned potentials proposed, and r²SCAN+rVV10, optB88-vdW and RPBE are single points on those structures. optB88-vdW is close kin to rev-vdW-DF2, so their agreement shows little, and RPBE has no dispersion, so it binds large fragments too weakly. A star marks what is adsorbed. Each fragment is alone in its cell on a clean face, where a film that grows is crowded and rough. Energies are electronic, with no zero-point energy unless they say so. The slab is Ti54Si36, with its lowest 48 atoms held, in a cell of 1.44 nm² by 22.5 Å, with a dipole correction. Its k-mesh is 2×2 shifted for structures and 3×3 shifted for energies, which are extrapolated from a Gaussian smearing of 0.2 eV. Each energy had a search for lower electronic states. rev-vdW-DF2's also tested for a magnet, and the other methods have spin only where it found one. Free molecules and solids were relaxed in rev-vdW-DF2 too, in cells and meshes of their own, and each method has one cutoff for them and the slab. Atoms count as bonded within 1.22 times the sum of their covalent radii plus 0.1 Å, and hollows of different stacking aren't told apart. Wavenumbers are with the slab held still, so by the reduced mass the stretch of a bond to one of its atoms is too low, by up to about half where that atom is much the lighter.", "search": "The learned potential PET-MAD relaxed 40 starts, which were made by docking it at random sites. It then tried 16 changes to the lowest. Another learned potential relaxed 96 more starts. DFT relaxed 2 of the proposed structures.", "known_errors": ["Against 9 binding energies of H, O and small molecules on Ru, Rh and Ir, derived from measurements, the mean absolute error was 0.33 eV (29% of the mean size) in rev-vdW-DF2, 0.49 (43%) in r²SCAN+rVV10, 0.33 (29%) in optB88-vdW and 0.29 (25%) in RPBE. In rev-vdW-DF2, all of them were too strong. RPBE's error is mostly that of NH₃ and two alkanes, which it binds too weakly or not at all. In rev-vdW-DF2, 7 differences between them of over 0.2 eV (0.61 on average) were 25% off, and 100% had the right sign. So rev-vdW-DF2 missed our pass mark (0.2 eV and 25%, with differences under 50% off and 85% right in sign). Trends between faces are barely tested. No measured case had a halogen, a precursor or a large ligand, or was on Mo or a compound.", "A random 75 early fragments were searched again, about three times as hard and from another seed. In rev-vdW-DF2 that found a state over 0.1 eV lower (3% of a mean formation energy) in 6 of them, by at most 0.8 eV. The larger ones among them had had about 50 to 65 starts on PET-MAD, where later ones have 112."], "first_starts_that_became_something_else_on_PET-MAD": {"HCHO* + H*": 1}, "formation_energy_eV": {"reaction": "CH4(g) + H2O(g) → CH3O* + 1.5 H2(g)", "rev-vdW-DF2": -1.48, "r²SCAN+rVV10": -1.47, "optB88-vdW": -1.56, "RPBE": -0.54, "range": "1.02 eV, 81% of their mean size (0.09 eV without RPBE)", "signs": "agree"}, "in_rev-vdW-DF2": {"bonded": "O to 3 Ti", "bonds_to_the_slab_Å": {"O5–Ti(s)": [2.1, 2.1, 2.1]}, "own_bonds_Å": {"C1–H2": 1.1, "C1–H3": 1.1, "C1–H4": 1.1, "C1–O5": 1.44}, "bader_charge_e": -0.71, "bader_charges_e": {"C1": 0.43, "H2": 0.03, "H3": 0.03, "H4": 0.03, "O5": -1.23}, "work_function_eV": {"clean": 4.54, "with_it": 4.14}, "d_band_centre_of_the_bonded_atoms_when_clean_eV": 0.95, "moment_of_the_cell_μB": {"clean": 2.07, "with_it": 3.69}, "largest_move_of_a_slab_atom_Å": 0.17, "wavenumbers_cm-1": "104 111 138 270 340 342 969 1135 1135 1407 1435 1436 2903 2981 2981", "structure_Å": "C1 0.00 0.00 2.36; H2 0.91 -0.51 2.72; H3 -0.89 -0.53 2.72; H4 -0.01 1.04 2.72; O5 0.00 0.00 0.92; Ti(s) 0.00 -1.79 -0.19; Ti(s) -1.55 0.89 -0.19; Ti(s) 1.55 0.89 -0.19"}, "doubts": ["Some of these results are doubtful; see the notes after them."], "notes_on_the_results": {"doubts": ["It has no spin in r²SCAN+rVV10, which would make the slab a stronger magnet. Its energy includes rev-vdW-DF2's change with spin less the clean slab's, of -0.04 eV.", "It had the program's warning on its electronic state: unconfirmed state."]}, "run_times": ["a search for a fragment's poses with the learned potential PET-MAD (95 atoms): 319 s on 16 vCPUs (AMD EPYC).", "relaxations with a learned potential, and not DFT (95 atoms): 19 s on one shared H100.", "rev-vdW-DF2 relaxation of a slab, 3 runs (90 to 95 atoms): 360 to 1,096 s each on 16 vCPUs (AMD EPYC, Intel Xeon).", "rev-vdW-DF2 single point on a slab, with a search for lower electronic states, 5 runs (90 to 95 atoms): 161 to 2,087 s each on 16 vCPUs (AMD EPYC, Intel Xeon).", "r²SCAN+rVV10 single point on a slab, with a search for lower electronic states, 2 runs (90 to 95 atoms): 187 to 270 s each on 16 vCPUs (AMD EPYC).", "optB88-vdW single point on a slab, with a search for lower electronic states, 2 runs (90 to 95 atoms): 638 to 1,603 s each on 16 vCPUs (AMD EPYC, Intel Xeon).", "RPBE single point on a slab, with a search for lower electronic states, 2 runs (90 to 95 atoms): 752 to 799 s each on 16 vCPUs (AMD EPYC).", "rev-vdW-DF2 force constants of an adsorbate by finite differences in the DFT code (95 atoms): 996 s on 16 vCPUs (AMD EPYC)."]}